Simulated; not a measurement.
{"formula": "TiNb3Ir4", "space_group": "P4/mmm", "property": "phonon-limited electrical resistivity", "method": {"name": "An attempt at harmonic phonons and their coupling to the electrons by linear response in r²SCAN, without spin–orbit coupling", "program": "dft", "known_error": "In our tests, several metals that have been made had an imaginary phonon in PBEsol, and of the 48 that didn't, three had one in r²SCAN."}, "values": {"resistivity_300K_microohm_cm": null}, "structure": {"cell": {"a": 2.889, "c": 14.958}, "sites": [["Ti", "1a", 0, 0, 0], ["Nb", "1b", 0, 0, 0.5], ["Nb", "2g", 0, 0, 0.2437], ["Ir", "2h", 0.5, 0.5, 0.1104], ["Ir", "2h", 0.5, 0.5, 0.3723]], "relaxed_in": "r²SCAN", "starting_structure": "a calculated one from the Alexandria database"}, "ground_state": {"method": "r²SCAN", "program": "dft", "energy_above_hull_meV_per_atom": 5, "magnetic_order": "none"}, "notes_on_the_results": {"notes": ["No value is given. In r²SCAN it has an imaginary harmonic phonon, of 6.1i meV at q = (0.25, 0, 0) in the reciprocal axes of the cell that is given. The crystal may distort, or be held by its atoms' own motion, or the functional may be wrong. In that phonon, Nb has 71% of the atoms' mean square displacement and Ir 28%. That displacement is 72% in the plane of a and b and 28% along c. Of the mean square motion between Nb and its nearest neighbours (Ir and Nb), 35% is along the bonds and the rest across them. Spin–orbit coupling is left out, which may matter with Ir."]}, "run_times": {"this_property": ["r²SCAN single point, 2 runs (8 atoms): 8 s (64 k-points) and 26 s (676 k-points) on 4 vCPUs (Intel Xeon).", "r²SCAN relaxation (8 atoms, 324 k-points, 5 steps): 27 s on 4 vCPUs (Intel Xeon).", "r²SCAN relaxation (8 atoms, 676 k-points, 5 steps): 8 s on 16 vCPUs (Intel Xeon).", "r²SCAN DFPT electron–phonon coupling with its ground state, Boltzmann resistivity and Eliashberg equations, stopped early after an imaginary phonon (8 atoms, 432 k-points, 16-point q-mesh): 4.6 min on 60 vCPUs (Intel Xeon).", "Together these used 4.7 vCPU-hours."]}}